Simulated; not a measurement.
{"formula": "VPd3", "space_group": "I4/mmm", "property": "magnetic moments under pressure", "method": {"name": "r²SCAN, from cells of slightly less and more volume with the shape and atoms relaxed, at 0 K", "program": "dft", "known_error": "In our tests of r²SCAN on three strongly magnetic metals, the net moment's fall with pressure was within 12% of the measured one in two of them, but three times too small in YFe₂, and in 29 crystals whose d ln m/d ln V was 1 or more, another meta-GGA found no magnetic order in half, and typically differed by a factor of two in the rest."}, "notes": ["The remaining notes are on the crystal's structure and ground state.", "r²SCAN can give a metal moments that are too large, or that the real one lacks, and can choose the wrong order."], "values": {"log_moment_slope_with_log_volume": 2.39, "hydrostatic_bulk_modulus_GPa": 183}, "measured": ["The measured bulk modulus is 180.3 GPa, from ultrasonic speeds of sound, on a polycrystal (Manley, thesis, 2001).", "Crystals usually soften as they warm, so a modulus that is measured at room temperature tends to lie below the true one at 0 K.", "Measured on VPd3 (alloy, Fm-3m): bulk modulus 179.7 GPa (ultrasonic sound velocities at 10 MHz)."], "structure": {"cell": {"a": 3.849, "c": 7.826}, "sites": [["V", "2a", 0, 0, 0], ["Pd", "2b", 0, 0, 0.5], ["Pd", "4d", 0, 0.5, 0.25]], "relaxed_in": "r²SCAN", "starting_structure": "a measured one from the Crystallography Open Database"}, "ground_state": {"method": "r²SCAN", "program": "dft", "energy_above_hull_meV_per_atom": 0, "magnetic_order": "antiferromagnetic"}, "notes_on_the_results": {"notes": ["With 2% less and more volume (steps of 0.02 in ln V), and the shape and atoms relaxed, in the same magnetic order, the pressure changes by +3.87 and −3.45 GPa, which is a bulk modulus of 183 GPa. Each 1% of volume changes a by 0.33% and c by 0.34%.", "The integral of the spin density's size, which is 0.52 μB per atom, changes by −4.72% when squeezed and by +4.84% when stretched, so d ln m/d ln V is 2.39."]}, "run_times": {"this_property": ["r²SCAN relaxation in a fixed cell, 8 runs (8 atoms, 810 k-points, spin-polarised, 1 step): 22 to 78 s each on 16 vCPUs, summing to 4.8 min."]}}